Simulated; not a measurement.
{"step": "SiH3Cl* → SiH3* + Cl*", "face": "Mo(111)", "about": "Part of a network of reactions for the thermal atomic layer deposition of Mo on itself. The slab was cut from the crystal at rev-vdW-DF2's lattice (a = 3.149 Å), and is 9.7 Å thick, with its lowest 50% of atoms held. In rev-vdW-DF2 its surface energy is 8% above that of the lowest face that was tried, (110). In rev-vdW-DF2's tests of this slab with Cl, CO and an adatom, a finer k-mesh than the energies' moved an energy of adsorption by up to 0.03 eV (1.5%), a wider cell (where the site was the same) by 0.010 eV (0.6%), and more held layers by 0.06 eV (3.7%), where the percentages are of those energies' mean size.", "method": "Plane-wave PAW DFT in our DFT code. rev-vdW-DF2 made the structures and vibrations, from starts that learned potentials proposed, and r²SCAN+rVV10, optB88-vdW and RPBE are single points on those structures. optB88-vdW is close kin to rev-vdW-DF2, so their agreement shows little, and RPBE has no dispersion, so it binds large fragments too weakly. A star marks what is adsorbed. Each fragment is alone in its cell on a clean face, where a film that grows is crowded and rough. Energies are electronic, with no zero-point energy unless they say so. The slab is Mo84, with its lowest 42 atoms held, in a cell of 1.20 nm² by 25 Å, with a dipole correction. Its k-mesh is 2×2 shifted for structures and 3×3 shifted for energies, which are extrapolated from a Gaussian smearing of 0.2 eV. Each energy had a search for lower electronic states. rev-vdW-DF2's also tested for a magnet, and the other methods have spin only where it found one. Wavenumbers are with the slab held still, so by the reduced mass the stretch of a bond to one of its atoms is too low, by up to about half where that atom is much the lighter. Reactants and products are each at their lowest found, and apart, from runs that aren't among those timed here. For a metal complex that any cycle doses, a whole silane, H2, O2, O3 and N2O, that is only among the forms in which it lands from the gas. Free molecules and solids were relaxed in rev-vdW-DF2 too, in cells and meshes of their own, and each method has one cutoff for them and the slab. Atoms count as bonded within 1.22 times the sum of their covalent radii plus 0.1 Å, and hollows of different stacking aren't told apart.", "search": "The learned potential PET-MAD began 18 scans and 40 guesses with the bonds half made, and refined the lowest, which it also tried at 24 other places. Another learned potential climbed from 32 copies of the lowest tops. DFT tried 2 of the lowest paths, and a lower one may exist. Moves between sites and conformers are taken to be faster than the step. One calculator jumped between all these structures, which is the likely cause of any warning on its trajectory's energy.", "known_errors": ["Against 15 barriers of small molecules on Ru, Rh, Ir and NiAl, derived from measurements (three are those of functionals that match molecular beams, one of them RPBE), the mean absolute error was 0.41 eV (46% of the mean size) in rev-vdW-DF2, 0.50 (55%) in r²SCAN+rVV10, 0.35 (39%) in optB88-vdW and 0.16 (18%) in RPBE. On average rev-vdW-DF2 put the 7 from the gas 0.56 eV (77%) too low, the 5 splittings on the surface 0.29 eV (31%) too low and the 3 recombinations 0.28 eV (22%) too high. In rev-vdW-DF2, 29 differences between them of over 0.2 eV (0.87 on average) were 58% off, and 86% had the right sign. So rev-vdW-DF2 missed our pass mark (0.2 eV and 25%, with differences under 50% off and 85% right in sign). RPBE met it. Trends between faces are barely tested. No measured case had a halogen, a precursor or a large ligand, or was on Mo or a silicide.", "A random 162 steps were searched again on PET-MAD alone, about three times as hard and from another seed. In rev-vdW-DF2 its top was over 0.1 eV lower (about 14% of a typical barrier) in 24, and that much higher in 11. Only 10 of the lower ones were converged saddles that lead to the products, and those were at most 0.5 eV lower.", "As a test of the program alone, VASP made r²SCAN+rVV10 single points on the same structures for 1099 steps of smaller fragments without spin. Its barriers differed from our DFT code's by a mean 0.004 eV (0.6% of their mean size), and by at most 0.03."], "outcome": "The top is a saddle that was converged on DFT's forces, with a negative curvature along its mode. DFT relaxations from its two sides gave the structures before and after it. Those could stop at 0.05 eV/Å, so either may be a shelf and no true minimum.", "top_above_the_reactants_eV": {"rev-vdW-DF2": 0.05, "r²SCAN+rVV10": 0.05, "optB88-vdW": 0.07, "RPBE": 0.09, "range": "0.04 eV, of values near zero (0.02 eV without RPBE)"}, "top_above_the_free_molecule_eV": {"rev-vdW-DF2": -1.88, "r²SCAN+rVV10": -2.12, "optB88-vdW": -1.78, "RPBE": -1.06, "range": "1.06 eV, 62% of their mean size (0.34 eV without RPBE)", "signs": "agree"}, "reaction_energy_eV": {"rev-vdW-DF2": -2.05, "r²SCAN+rVV10": -2.35, "optB88-vdW": -1.91, "RPBE": -1.92, "range": "0.44 eV, 21% of their mean size (0.44 eV without RPBE)", "signs": "agree"}, "rates": {"about": "By transition-state theory, at kT/h over the highest in free energy of the top and the two sides, with no tunnelling, diffusion or count of equivalent paths. Where two fragments meet, a constant is per site, and is to be multiplied by both coverages. The adsorbate's atoms vibrate harmonically on a rigid slab, with imaginary modes and those under 50 cm⁻¹ raised to that, which understates the entropy of what is loosely bound.", "°C": [200, 300, 400], "forward": {"rev-vdW-DF2_zero_point_change_to_the_top_eV": -0.01, "rev-vdW-DF2_prefactor_over_the_top_at_300_°C_per_s": "3.9e+12", "log10_rate_constant_per_s": {"rev-vdW-DF2": [12.2, 12.2, 12.3], "r²SCAN+rVV10": [12.1, 12.2, 12.3], "optB88-vdW": [11.9, 12.0, 12.1], "RPBE": [11.7, 11.8, 12.0], "range": [0.5, 0.4, 0.3], "range_without_RPBE": [0.3, 0.2, 0.2]}}, "backward": {"rev-vdW-DF2_zero_point_change_to_the_top_eV": -0.02, "rev-vdW-DF2_prefactor_over_the_top_at_300_°C_per_s": "1.0e+13", "log10_rate_constant_per_s": {"rev-vdW-DF2": [-9.1, -5.2, -2.4], "r²SCAN+rVV10": [-12.4, -7.9, -4.8], "optB88-vdW": [-7.9, -4.2, -1.6], "RPBE": [-8.3, -4.5, -1.9], "range": [4.5, 3.7, 3.2], "range_without_RPBE": [4.5, 3.7, 3.2]}}, "from_the_gas": {"about": "Of an ideal gas that is trapped at every collision, and then either leaves or takes this step, on 15 sites a nm².", "collisions_per_site_and_s_at_10_Pa": [9900.0, 9000.0, 8300.0], "log10_chance_per_collision": {"rev-vdW-DF2": [0.0, 0.0, 0.0], "r²SCAN+rVV10": [0.0, 0.0, 0.0], "optB88-vdW": [0.0, 0.0, 0.0], "RPBE": [0.0, 0.0, 0.0], "range": [0.0, 0.0, 0.0], "range_without_RPBE": [0.0, 0.0, 0.0]}}}, "in_rev-vdW-DF2": {"apart": {"SiH3Cl*": "Si to 3 Mo; H to 1 Mo (×2); Cl to 1 Mo", "Cl*": "Cl to 3 Mo", "SiH3*": "Si to 7 Mo; H to 1 Mo (×3)"}, "along_the_path": {"before": {"eV_against_the_top_on_the_structures_mesh": -0.05, "parting_Si1–Cl5_Å": 2.26, "bonded": "Si to 3 Mo; H to 1 Mo (×2); Cl to 1 Mo"}, "top": {"eV_against_the_top_on_the_structures_mesh": 0.0, "parting_Si1–Cl5_Å": 2.49, "bonded": "Si to 3 Mo; H to 1 Mo (×2); Cl to 1 Mo"}, "after": {"eV_against_the_top_on_the_structures_mesh": -1.99, "parting_Si1–Cl5_Å": 3.63, "bonded": "Si to 7 Mo; H to 1 Mo (×3); Cl to 2 Mo"}}, "at_the_top": {"bonds_to_the_slab_Å": {"Si1–Mo(s)": [2.54, 2.71, 2.74], "H3–Mo(s)": [1.83], "H4–Mo(s)": [1.83], "Cl5–Mo(s)": [2.5]}, "own_bonds_Å": {"Si1–H2": 1.5, "Si1–H3": 1.77, "Si1–H4": 1.76, "Si1–Cl5": 2.49}, "bader_charge_e": -0.9, "bader_charges_e": {"Si1": 1.36, "H2": -0.62, "H3": -0.51, "H4": -0.51, "Cl5": -0.62}, "work_function_eV": {"clean": 4.27, "with_it": 4.62}, "d_band_centre_of_the_bonded_atoms_when_clean_eV": -0.12, "largest_move_of_a_slab_atom_Å": 0.12, "wavenumbers_cm-1": "112i 77 93 147 202 271 334 413 541 734 948 986 1505 1512 2110", "structure_Å": "Si1 0.00 0.00 1.51; H2 -0.27 0.73 2.79; H3 -1.58 -0.75 1.79; H4 1.67 0.46 1.79; Cl5 0.81 -2.23 2.27; Mo(s) 0.39 -1.04 -0.77; Mo(s) -2.23 -0.56 0.08; Mo(s) 2.14 0.94 0.08; Mo(s) 1.22 -3.41 0.10"}}, "doubts": ["Some of these results are doubtful; see the notes after them."], "notes_on_the_results": {"doubts": ["On PET-MAD the molecule broke as it landed in 35 of 40 tries, so it probably also has a faster way to split than this one."]}, "run_times": ["a search for a fragment's poses with the learned potential PET-MAD (89 atoms): 338 s on 16 vCPUs (Intel Xeon).", "a search for a step's saddles with the learned potential PET-MAD (89 atoms): 1,784 s on 16 vCPUs (Intel Xeon).", "rev-vdW-DF2 search for a saddle and its ends in our DFT code, with the learned potential PET-MAD choosing the steps (89 atoms): 1,097 s on 16 vCPUs (AMD EPYC).", "rev-vdW-DF2 relaxation of a slab in our DFT code (84 atoms): 71 s on 16 vCPUs (Intel Xeon).", "rev-vdW-DF2 single point on a slab in our DFT code, with a search for lower electronic states, 3 runs (84 to 89 atoms): 55 to 929 s each on 16 vCPUs (AMD EPYC, Intel Xeon).", "r²SCAN+rVV10 single point on a slab in our DFT code, with a search for lower electronic states, 2 runs (84 to 89 atoms): 183 to 258 s each on 16 vCPUs (AMD EPYC, Intel Xeon).", "optB88-vdW single point on a slab in our DFT code, with a search for lower electronic states, 2 runs (84 to 89 atoms): 81 to 123 s each on 16 vCPUs (Intel Xeon).", "RPBE single point on a slab in our DFT code, with a search for lower electronic states, 2 runs (84 to 89 atoms): 60 to 168 s each on 16 vCPUs (AMD EPYC, Intel Xeon).", "searches for saddles and their ends with a learned potential, and not DFT (89 atoms): 35 s on one shared H100.", "rev-vdW-DF2 force constants of an adsorbate by finite differences in our DFT code (89 atoms): 1,064 s on 16 vCPUs (Intel Xeon)."]}